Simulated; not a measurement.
{"subject": "Segregation of Cu in place of Al to the Σ3 (111)[1-10] symmetric tilt boundary of IrAl (CsCl type)", "series": ["Guests in place of Al at the Σ3 (111)[1-10] symmetric tilt boundary of IrAl (CsCl type), in which the guest changes", "Cu in place of Al at the grain boundaries of IrAl (CsCl type), in which the boundary changes"], "method": "Plane-wave PAW r²SCAN, at a cutoff of 570 eV, with no spin–orbit coupling, zero-point energy or entropy. The periodic cell has 128 sites and one guest for every 0.62 nm² of the boundary, 8.5 Å from its images. Its size is fixed, and its second boundary, whose atoms are held, is 14.5 Å away. The learned potential PET-MAD proposed forms at the boundary from 24 starts. r²SCAN relaxed 3 of those forms, mostly the likeliest to be lowest. The perfect crystal, in a cell of 128 sites, was searched likewise. Throughout, the perfect crystal included, the guest replaces one Al atom. It may prefer another sort of site, which isn't compared here. A guest beside a vacancy wasn't tried, and a large one may lie lower there. Relaxations ran to 0.015 eV/Å, looser than the program's default, on 6 k-points with a Gaussian smearing of 0.25 eV. Each energy is a single point on 32 k-points, at a smearing of 0.15 eV, with a search for lower electronic states, extrapolated to no smearing. In those the program solves a few k-points and interpolates to the rest, which isn't its default, and the search's trials take a coarser mesh. The other cells' meshes are about as dense. The other methods are such single points on r²SCAN's lowest structures, scaled to their own volume of IrAl: PBEsol (360 eV, lengths × 0.9984) and RPBE (360 eV, lengths × 1.0128). Neighbours are an element's atoms up to 1.25 times as far as its nearest. A segregation energy is a form's energy less that of the guest's lowest form in the perfect crystal, so a negative one means that the boundary binds it. Whether the guest would dissolve or precipitate isn't tested.", "known_errors": "In our tests on 6 cases in conducting compounds, twice the area moved the lowest segregation energy by 0.03 eV on average (3% of the mean size, and at most 0.05 eV), and the change in the work of separation by 0.02 eV on average (2% of the mean size, and at most 0.03 eV). Harder searches on other potentials found a form over 0.05 eV lower, in the bulk or at the boundary, in 1 of 20 random cases, and on the faces in 1 of 20. The wider cells were of NiAl, RuAl and TiN, the searches were in those, ZrN and TaN, and neither had a silicide or an antisite. Perfect IrAl is barely stable against vacancies, and in r²SCAN slightly unstable. ", "lab_check": "Too few measurements could be compared to pass or fail our segregation energies in conducting compounds. Against the only one, a loosely measured free energy in NiAl, r²SCAN bound the guest too strongly, by 438% of the measured size.", "clean_boundary": {"method": "r²SCAN", "crystal": "CsCl type", "sigma": 3, "disorientation_deg": 60.0, "energy_J_m2": 1.556, "excess_volume_A": 0.63, "work_of_separation_J_m2": 3.53, "roomiest_hole_radius_A": 2.11, "roomiest_hole_radius_in_the_bulk_A": 1.67, "repeat_in_coincidence_cells": 1, "found_by": "A search of 949 trials on interatomic potentials, ranked by the learned PET-MAD, varied the grains' slide, the boundary's number of atoms and its repeat, at the crystal's composition. r²SCAN relaxed the lowest candidates, and this is the lowest of those that ended soundly, or the simplest that ties with it."}, "in_the_perfect_crystal": [{"form": "in place of Al", "r²SCAN": {"site_without_the_guest": {"neighbours": "8 Ir at a mean 2.59 Å and 6 Al at a mean 2.99 Å", "Voronoi_volume_A3": 13.4}, "guest_to_neighbours_A": {"Ir": [2.62, 2.62, 2.62, 2.62, 2.62, 2.62, 2.62, 2.62], "Al": [2.95, 2.95, 2.95, 2.95, 2.95, 2.95]}, "guest_Voronoi_volume_A3": 13.6, "largest_move_of_the_host_A": 0.04, "guest_Bader_charge_e": 0.28}}], "at_the_boundary": [{"form": "in place of Al, on the plane (the roomiest site)", "such_places_per_nm2": 6.44, "r²SCAN": {"site_without_the_guest": {"neighbours": "8 Ir at a mean 2.81 Å and 6 Al at a mean 3.13 Å", "Voronoi_volume_A3": 17.4}, "guest_to_neighbours_A": {"Ir": [2.77, 2.77, 2.78, 2.78, 2.78, 2.78, 2.94, 2.94], "Al": [3.09, 3.09, 3.09, 3.09, 3.1, 3.1]}, "guest_Voronoi_volume_A3": 17.3, "largest_move_of_the_host_A": 0.06, "guest_Bader_charge_e": 0.33, "segregation_energy_eV": 0.76}}, {"form": "in place of Al, 2.0 Å from the plane (the tightest site)", "such_places_per_nm2": 12.88, "r²SCAN": {"site_without_the_guest": {"neighbours": "7 Ir at a mean 2.61 Å and 6 Al at a mean 3.09 Å", "Voronoi_volume_A3": 15.2}, "guest_to_neighbours_A": {"Ir": [2.56, 2.56, 2.56, 2.67, 2.67, 2.67, 2.76], "Al": [3.05, 3.05, 3.06, 3.07, 3.07, 3.07]}, "guest_Voronoi_volume_A3": 15.4, "largest_move_of_the_host_A": 0.08, "guest_Bader_charge_e": 0.28, "segregation_energy_eV": 0.94}}], "lowest_form": {"segregation_energy_eV": {"r²SCAN": 0.76, "PBEsol": 0.79, "RPBE": 0.61}, "agreement": "The methods agree on the sign. In r²SCAN, PBEsol and RPBE the guest prefers the bulk. They span 0.18 eV, or 23% of the largest."}, "cohesion": {"method": "The cell is parted at the weakest cut that was found for the clean boundary (others may be as weak) by 13 Å of vacuum, with a dipole correction, and relaxed. The change in the work of separation is the guest's energy on the faces less that in its lowest form at the boundary (Rice and Wang's measure), so a positive one strengthens it and a negative one embrittles it. This is ideal brittle parting, with no plasticity, and it matters only as far as the guest gathers there. r²SCAN relaxed 3 of the potential's forms on the faces.", "lab_check": "Too few measurements could be compared to pass or fail our changes to cohesion in conducting compounds. r²SCAN had the right sign for 0 of 2 guests that mechanical tests find to strengthen NiAl's boundaries, or for 2 of 2 with the guest left where the cut finds it. No other compound was checked.", "doubts": ["Some of these results are doubtful; see the notes after them."], "with_the_guest_in_its_lowest_form_on_or_just_under_either_face": {"form": "in place of Al, 1.4 Å beneath the outermost plane of a face that ends in Al", "r²SCAN": {"site_without_the_guest": {"neighbours": "7 Ir at a mean 2.64 Å and 6 Al at a mean 2.97 Å", "Voronoi_volume_A3": 15.3}, "guest_to_neighbours_A": {"Ir": [2.53, 2.53, 2.53, 2.71, 2.71, 2.71, 2.83], "Al": [2.8, 2.8, 2.8, 3.09, 3.09, 3.09]}, "guest_Voronoi_volume_A3": 15.3, "largest_move_of_the_host_A": 0.05, "guest_Bader_charge_e": 0.24, "change_in_work_function_eV": -0.05, "segregation_energy_eV": 0.9}, "change_in_work_of_separation_eV_per_guest": {"r²SCAN": 0.14, "PBEsol": 0.05, "RPBE": 0.15}, "at_this_coverage": {"r²SCAN": {"J_m2": 0.04, "percent_of_the_clean_work": 1.0}}, "agreement": "In r²SCAN and RPBE it raises the work of separation of the boundary. In PBEsol the value is within 0.05 eV of zero. They span 0.10 eV, or 67% of the largest."}, "with_the_guest_left_where_that_cut_finds_it": {"form": "in place of Al, in the outermost plane of a face that ends in Al", "r²SCAN": {"site_without_the_guest": {"neighbours": "4 Ir at a mean 2.59 Å and 3 Al at a mean 2.85 Å"}, "guest_to_neighbours_A": {"Ir": [2.61, 2.63, 2.63, 2.63], "Al": [2.84, 2.84, 2.84]}, "largest_move_of_the_host_A": 0.03, "guest_Bader_charge_e": 0.2, "change_in_work_function_eV": -0.06, "segregation_energy_eV": 1.1}, "change_in_work_of_separation_eV_per_guest": {"r²SCAN": 0.34, "PBEsol": 0.28, "RPBE": 0.15}, "at_this_coverage": {"r²SCAN": {"J_m2": 0.09, "percent_of_the_clean_work": 2.5}}, "agreement": "The methods agree on the sign. In r²SCAN, PBEsol and RPBE it raises the work of this parting, which isn't the easiest. They span 0.19 eV, or 56% of the largest."}, "notes_on_the_results": {"doubts": ["So its faces are metastable, and the value of a guest that disturbs them is unsure by up to about 0.3 eV."]}}, "structure": {"about": "The lowest form at the boundary, relaxed in r²SCAN, in Å, from the guest outwards. The boundary is normal to z.", "cell": [[8.467, 0.0, 0.0], [4.234, 7.333, 0.0], [0.0, 0.0, 28.918]], "atoms": "Cu 0.00 0.00 0.00; Ir 2.14 1.23 1.27; Ir 2.14 1.23 -1.27; Ir 0.00 -2.48 -1.27; Ir -0.01 -2.48 1.27; Ir -2.15 1.23 -1.27; Ir -2.15 1.23 1.27; Ir -0.01 0.00 -2.94; Ir -0.01 0.00 2.94; Al 2.10 -1.22 1.92; Al 2.10 -1.22 -1.92; Al -0.01 2.42 1.92; Al -0.01 2.42 -1.92; Al -2.11 -1.22 -1.92; Al -2.11 -1.22 1.92; Al -2.16 -3.64 0.00; Al -4.23 -0.05 0.00; Al 2.11 1.22 3.77; Al 2.11 1.22 -3.77; Al -0.01 -2.45 -3.77; Al -0.01 -2.45 3.77; Al -2.13 1.22 -3.77; Al -2.13 1.22 3.77; Ir -4.24 -2.45 -1.30; Ir -4.24 -2.45 1.30; Ir 4.23 0.00 2.97; Ir 4.23 0.00 -2.97; Ir 2.11 3.66 2.97; Ir 2.11 3.66 -2.97; Ir 2.11 -1.22 4.65; Ir 2.11 -1.22 -4.65; Ir -0.01 2.44 -4.65; Ir -0.01 2.44 4.65; Ir -2.12 -1.22 -4.65; Ir -2.12 -1.22 4.65; Al 4.23 2.44 1.96; Al 4.23 2.44 -1.96; Al -0.01 0.00 -5.47; Al -0.01 0.00 5.47; Al -4.24 -2.45 -3.78; Al -4.24 -2.45 3.78; Ir 4.23 2.44 4.65; Ir 4.23 2.44 -4.65; Ir 2.11 1.22 6.37; Ir 2.11 1.22 -6.37; Ir -0.01 -2.45 6.37; Ir -0.01 -2.45 -6.37; Ir -2.12 1.22 -6.37; Ir -2.12 1.22 6.37; Al 4.23 0.00 5.48; Al 4.23 0.00 -5.48; Al 2.11 3.66 5.48; Al 2.11 3.66 -5.48; Al -6.31 -3.64 0.00; Al 2.11 -1.23 7.22; Al 2.11 -1.23 -7.22; Al -0.01 2.44 7.22; Al -0.01 2.44 -7.22; Al -2.12 -1.23 7.22; Al -2.12 -1.23 -7.22; Ir 6.35 3.66 2.97; Ir 6.35 3.66 -2.97; Ir -4.24 -2.45 6.37; Ir -4.24 -2.45 -6.37; Ir -0.01 0.00 -8.07; Ir -0.01 0.00 8.07; Al 4.23 2.44 7.22; Al 4.23 2.44 -7.22; Ir 4.23 0.00 8.08; Ir 4.23 0.00 -8.08; Ir 2.11 3.66 8.08; Ir 2.11 3.66 -8.08; Al 6.34 3.66 5.48; Al 6.34 3.66 -5.48; Al 2.11 1.22 8.96; Al 2.11 1.22 -8.96; Al -0.01 -2.45 8.96; Al -0.01 -2.45 -8.96; Al -2.12 1.22 8.96; Al -2.12 1.22 -8.96; Ir 2.11 -1.23 9.79; Ir 2.11 -1.23 -9.79; Ir -0.01 2.44 9.79; Ir -0.01 2.44 -9.79; Ir -2.13 -1.23 9.79; Ir -2.13 -1.23 -9.79; Al -4.24 -2.45 8.96; Al -4.24 -2.45 -8.96; Al -0.01 0.00 -10.67; Al -0.01 0.00 10.67; Ir 6.34 3.66 8.08; Ir 6.34 3.66 -8.08; Ir 4.22 2.44 9.79; Ir 4.22 2.44 -9.79; Al 4.22 0.00 10.67; Al 4.22 0.00 -10.67; Al 2.11 3.66 -10.67; Al 2.11 3.66 10.67; Ir 2.11 1.22 11.49; Ir 2.11 1.22 -11.49; Ir -0.01 -2.45 -11.49; Ir -0.01 -2.45 11.49; Ir -2.13 1.22 -11.49; Ir -2.13 1.22 11.49; Ir -4.24 -2.45 11.49; Ir -4.24 -2.45 -11.49; Al 2.11 -1.23 12.50; Al -0.01 2.44 12.50; Al 2.11 -1.23 -12.50; Al -0.01 2.44 -12.50; Al -2.13 -1.23 12.50; Al -2.13 -1.23 -12.50; Al 6.34 3.66 10.67; Al 6.34 3.66 -10.67; Ir -0.01 -0.01 -13.17; Ir -0.01 -0.01 13.17; Al 4.22 2.44 12.50; Al 4.22 2.44 -12.50; Ir 4.22 -0.01 -13.17; Ir 2.11 3.66 -13.17; Ir 4.22 -0.01 13.17; Ir 2.11 3.66 13.17; Al 2.11 1.22 14.46; Al -0.01 -2.45 14.46; Al -2.13 1.22 14.46; Ir 6.34 3.66 -13.17; Ir 6.34 3.66 13.17; Al -4.24 -2.45 14.46"}, "run_times": ["relaxations with the learned potential PET-MAD, which propose the guest's sites, 3 runs (128 atoms): 41 to 82 s each on 16 vCPUs (AMD EPYC, Intel Xeon).", "r²SCAN relaxation, 7 runs (128 atoms): 128 to 934 s each on 8 vCPUs (AMD EPYC, Intel Xeon).", "r²SCAN single point, with a search for lower electronic states, in the DFT code, 2 runs (128 atoms): 34 to 38 s each on one H200.", "r²SCAN single point, with a search for lower electronic states, in the DFT code, 3 runs (128 atoms): 301 to 1,723 s each on 16 vCPUs (AMD EPYC, AMD EPYC 9755).", "PBEsol stresses of the perfect crystal, for its lattice, in the DFT code (2 atoms): 8 s on 16 vCPUs (AMD EPYC).", "PBEsol single point, with a search for lower electronic states, in the DFT code, 4 runs (128 atoms): 75 to 342 s each on 16 vCPUs (AMD EPYC, Intel Xeon).", "RPBE stresses of the perfect crystal, for its lattice, in the DFT code (2 atoms): 8 s on 16 vCPUs (AMD EPYC).", "RPBE single point, with a search for lower electronic states, in the DFT code, 3 runs (128 atoms): 102 to 164 s each on 16 vCPUs (AMD EPYC, Intel Xeon).", "PBEsol single point, with a search for lower electronic states, in the DFT code, 2 runs (128 atoms): 26 to 31 s each on one H100.", "RPBE single point, with a search for lower electronic states, in the DFT code, 3 runs (128 atoms): 21 to 26 s each on one H100.", "r²SCAN relaxation, 5 runs (128 atoms): 13 to 21 s each on one H100.", "r²SCAN single point, with a search for lower electronic states, in the DFT code, 3 runs (128 atoms): 57 to 67 s each on one H100.", "PBEsol single point, with a search for lower electronic states, in the DFT code (128 atoms): 21 s on one H200.", "RPBE single point, with a search for lower electronic states, in the DFT code (128 atoms): 21 s on one H200."]}